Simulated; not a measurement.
{"formula": "MnNiAs", "space_group": "P-62m", "property": "electric field gradients and quadrupole couplings", "method": {"name": "r²SCAN", "program": "our DFT code", "known_error": "In our tests on 74 crystals, none a known magnet or with a U, 83 quadrupole couplings lay typically 10% from the measured ones, but small ones can be far off, and in four salts with nearly degenerate d orbitals Fe's Mössbauer splittings were mostly 1.6 to 3 times too large."}, "notes": ["The gradients are for atoms at rest. Vzz is the tensor's principal value of largest size. A coupling is the size of eQVzz/h, for the isotope's tabulated quadrupole moment Q (Stone, IAEA, INDC(NDS)-0833, 2021). A site's number counts its element's sites in the structure's order.", "The gradient at Ni is less sure than the known error says. In our repeats of gradients over 0.3 × 10²¹ V/m² that passed our other checks, our DFT code's and VASP's sizes differed by over a quarter at 17 of 48 sites of Ni and 12 of 44 of Ir, against 4% of all others.", "The remaining notes are on the crystal's structure and ground state.", "A real form can lie above another if it is made at high pressure or temperature. DFT can also misrank two forms, as r²SCAN puts rutile above anatase, and hcp Co above bcc.", "r²SCAN can give a metal moments that are too large, or that the real one lacks, and can choose the wrong order.", "r²SCAN's large moments on Mn made several metals' volumes over 5% too large in our tests."], "caution": "Some of these results are doubtful; see the notes after them.", "structure": {"cell": {"a": 6.155, "c": 3.751}, "sites": [["Mn", "3f", 0.414, 0, 0], ["Ni", "3g", 0.7525, 0, 0.5], ["As", "1a", 0, 0, 0], ["As", "2d", "1/3", "2/3", 0.5]], "relaxed_in": "r²SCAN", "starting_structure": "a calculated one from the Materials Project"}, "values": {"sites": {"Mn": {"Vzz_1e21_V_per_m2": 1.46, "asymmetry": 0.86, "isotope": "55Mn", "quadrupole_coupling_size_MHz": 11.6, "highest_NQR_line_MHz": 3.15}, "Ni": {"Vzz_1e21_V_per_m2": 1.42, "asymmetry": 0.03, "isotope": "61Ni", "quadrupole_coupling_size_MHz": 5.57, "highest_NQR_line_MHz": 2.79}, "As1": {"Vzz_1e21_V_per_m2": -0.98, "asymmetry": 0.6, "Vzz_axis": "at right angles to c", "isotope": "75As", "quadrupole_coupling_size_MHz": 7.37, "highest_NQR_line_MHz": 3.9}, "As2": {"Vzz_1e21_V_per_m2": -1.41, "asymmetry": 0.32, "Vzz_axis": "along c", "isotope": "75As", "quadrupole_coupling_size_MHz": 10.6, "highest_NQR_line_MHz": 5.41}}}, "ground_state": {"method": "r²SCAN", "program": "our DFT code", "energy_above_hull_meV_per_atom": 18, "magnetic_order": "antiferromagnetic"}, "notes_on_the_results": {"notes": ["By Löwdin's projections, As1's p orbital along the axis of Vzz holds 1.39 electrons, and the two across it 1.36 each on average; As2's p orbital along the axis of Vzz holds 1.44 electrons, and the two across it 1.37 each on average. These counts move charge from anions to cations, so they compare only between sites with like neighbours, and to about 0.03 electron. In our tests an imbalance of under 0.2 electron followed the gradient poorly.", "At Mn and Ni, a coarser mesh of k-points may change the gradient by up to a quarter, or by 0.04 × 10²¹ V/m² where it is small.", "The gradients are those of the magnetic state, whose order, uneven filling of the orbitals or slight distortion can give a site a gradient or an asymmetry that the structure's symmetry forbids. Where it makes a site's atoms differ, the largest is given. Vzz runs from −1.34 to +1.46 at Mn and from +1.21 to +1.42 at Ni. An NQR line leaves out the hyperfine field of that order, which would split it.", "Where the asymmetry is near 1, Vzz's sign and axis say little.", "The remaining notes are on the crystal's structure and ground state.", "The crystal lies 18 meV per atom above another structure of this formula, one built by analogy with a form of MnNiSb, in space group F-43m.", "A non-collinear magnetic order, of which none was calculated, is likely to be lower.", "In its magnetic order, a distortion shifts atoms by up to 0.01 Å, which is averaged out in the structure that is given."]}, "run_times": {"this_property": ["Our DFT code, r²SCAN single point with electric field gradients, 2 runs (18 atoms, spin-polarised): 94 s (352 k-points) and 3.4 min (810 k-points) on 16 vCPUs (AMD EPYC).", "Our DFT code, r²SCAN single point (18 atoms, 352 k-points, spin-polarised): 2.0 min on 16 vCPUs (AMD EPYC).", "Together these used 1.9 vCPU-hours."]}}